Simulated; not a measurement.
{"formula": "La2NiZn3Ga4", "space_group": "P-4m2", "property": "plasma frequency and Fermi velocity", "method": {"name": "r²SCAN", "program": "The DFT code and BoltzTraP2 26.3.1", "known_error": "In our tests on 28 metals, its plasma frequencies missed the measured ones by 13% in the median and were mostly too high, most of all in the magnets Fe and FeSn, at 1.7 and 2.6 times the measured."}, "notes": ["BoltzTraP2 interpolated the bands from 276 irreducible k-points. The sums over the Fermi surface are at 300 K, without spin–orbit coupling. The plasma frequency is Drude's, unscreened. All electrons are taken to have one mean free path λ, which isn't calculated. Correlations that make electrons heavier are left out."], "values": {"plasma_frequency_eV": 4.42, "rms_fermi_velocity_1e5_m_per_s": 5.82, "resistivity_times_mean_free_path_1e-16_ohm_m2": 15.5, "lowest_plasma_frequency_eV": 3.81, "highest_plasma_frequency_eV": 4.69, "resistivity_times_mean_free_path_along_best_axis_1e-16_ohm_m2": 13.5, "resistivity_times_mean_free_path_along_worst_axis_1e-16_ohm_m2": 21.9}, "structure": {"cell": {"a": 4.289, "c": 10.317}, "sites": [["La", "2g", 0, 0.5, 0.2412], ["Ni", "1a", 0, 0, 0], ["Zn", "1b", 0.5, 0.5, 0], ["Zn", "2g", 0, 0.5, 0.6377], ["Ga", "1c", 0.5, 0.5, 0.5], ["Ga", "1d", 0, 0, 0.5], ["Ga", "2g", 0, 0.5, 0.8809]], "relaxed_in": "r²SCAN", "starting_structure": "a calculated one from the Alexandria database"}, "ground_state": {"method": "r²SCAN", "program": "dft", "energy_above_hull_meV_per_atom": 45, "magnetic_order": "none"}, "notes_on_the_results": {"notes": ["The plasma frequency is 4.69 eV in the ab plane and 3.81 along c, with a root mean square of 4.42. On their own k-mesh, these sums have 0.42 states per eV and atom at the Fermi level.", "The resistivity times λ is 13.5 × 10⁻¹⁶ Ω m² in the ab plane and 21.9 along c, with a harmonic mean of 15.5."]}, "run_times": {"this_property": ["r²SCAN single point with band energies (10 atoms, 256 k-points, bands at 50 k-points): 20 s on 4 vCPUs (AMD EPYC).", "r²SCAN single point with band energies, 4 runs (10 atoms, 256 k-points): from 15 s (bands at 126 k-points) to 30 s (bands at 320 k-points) on 16 vCPUs (AMD EPYC), summing to 91 s.", "BoltzTraP2, band interpolation and Boltzmann transport, 3 runs (10 atoms, 6 bands): from 4 s (50 irreducible k-points) to 4 s (276 irreducible k-points) on 4 vCPUs (AMD EPYC), summing to 12 s.", "Together these used 26 vCPU-minutes."]}}